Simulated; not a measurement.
{"formula": "AgAu6Zn2", "space_group": "P-62m", "property": "orbital make-up of the electronic states", "method": {"name": "r²SCAN, with Löwdin's projections of the states", "program": "our DFT code", "known_error": "In our tests on 61 crystals, our DFT code and VASP agreed within 0.05 eV on a centre and 1 point on a share nine times in ten, but another choice of orbitals often changes a share by 10 to 60% of itself, and typically moves a centre by 0.1 eV, or by 0.3 for an early metal's d and 0.7 for a metal's p."}, "notes": ["Our DFT code projects the states on free atoms' orbitals, made orthogonal by Löwdin's method, and our own script averages over energy, so counts and shares are approximate.", "A shell's centre is the mean energy of the middle 80% of its filled states, over all its element's atoms, and its marks are the means around their 10% and 90% points. Its count includes its share of the bonds, so a formally empty shell has one too.", "In our tests against measurement (in arXiv:1505.05245 and arXiv:2007.11150), r²SCAN put the d states of Zn and Cd 1.6 to 3.2 eV too high.", "Energies are from the Fermi level, and states are counted down to −12 eV, or −17 for Zn 3d. A shell may have gaps between its marks, so its centre is a mean and needn't be a level. Weight in a distant band can pull a mark far out, and the centre too.", "Densities of states are of both spins, and are converged to about 5%, except beside narrow peaks and in dips. Those at the Fermi level are averaged over about 0.1 eV, so beside a steep edge they take in its tail.", "These states are calculated without spin–orbit coupling, which would split Au 5d."], "caution": "Some of these results are doubtful; see the notes after them.", "structure": {"cell": {"a": 7.721, "c": 2.92}, "sites": [["Ag", "1a", 0, 0, 0], ["Au", "3f", 0.3663, 0, 0], ["Au", "3g", 0.6866, 0, 0.5], ["Zn", "2d", "1/3", "2/3", 0.5]], "relaxed_in": "r²SCAN", "starting_structure": "a calculated one from the Alexandria database"}, "values": {"filled_shells": {"Ag 4d": {"electrons_per_atom": 9.8, "centre_eV": -4.73, "lower_mark_eV": -6.4, "upper_mark_eV": -2.9}, "Au 5d": {"electrons_per_atom": 9.8, "centre_eV": -4.57, "lower_mark_eV": -6.5, "upper_mark_eV": -2.8}, "Zn 3d": {"electrons_per_atom": 10.0, "centre_eV": -7.77, "lower_mark_eV": -8.0, "upper_mark_eV": -6.7}}, "states_at_the_fermi_level_per_eV_per_atom": 0.25, "mean_states_per_eV_per_atom_in_ranges_from_the_fermi_level": {"−1.5 to 0 eV": 0.28, "−0.3 to 0 eV": 0.25, "0 to 0.3 eV": 0.27, "0 to 1.5 eV": 0.24}, "shares_at_the_fermi_level_percent": {"Au 5d": 17, "Ag 4d": 2, "the rest": 80}, "states_at_the_fermi_level_per_eV_per_atom_of_its_element": {"Ag 4d": 0.048, "Au 5d": 0.065, "Zn 3d": 0.004}}, "ground_state": {"method": "r²SCAN", "program": "our DFT code", "energy_above_hull_meV_per_atom": 42, "magnetic_order": "none"}, "notes_on_the_results": {"notes": ["Within 1.5 eV of the Fermi level the density of states, per eV and atom and averaged over about 0.1 eV, is highest (0.32) at −0.35 eV. Within 1.5 eV of the Fermi level it is lowest (0.17) at the upper end of that range.", "The rest of the states lies in shells that aren't named, such as most elements' outer s, or in no orbital, as between the atoms. At the Fermi level it is so large that the named shells are a poor description. Most metals' empty p shells aren't projected on, so their neighbours' counts and shares take in part of that weight."]}, "run_times": {"this_property": ["Our DFT code, r²SCAN single point with density of states (9 atoms, 432 k-points, 2,200-point k-mesh for the density of states): 42 s on 16 vCPUs (Intel Xeon)."]}}